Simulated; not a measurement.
{"formula": "BaLa2Te3", "space_group": "P-3m1", "property": "electric field gradients and quadrupole couplings", "method": {"name": "r²SCAN+rVV10", "program": "dft", "known_error": "In our tests on 74 crystals, 83 quadrupole couplings of various elements lay typically 10% from the measured ones, and within 25% four times in five, though small ones can be far off."}, "notes": ["The gradients are for atoms at rest. Vzz is the tensor's principal value of largest size. A coupling is the size of eQVzz/h, for the isotope's tabulated quadrupole moment Q (Stone, IAEA, INDC(NDS)-0833, 2021). A site's number counts its element's sites in the structure's order.", "Spin–orbit coupling is left out, which can move the gradients at and beside Te. In our tests it moved some heavy elements' by next to nothing, and Bi's in Bi₂Se₃ by over half."], "caution": "Some of these results are doubtful; see the notes after them.", "structure": {"cell": {"a": 4.669, "c": 11.56}, "sites": [["Ba", "1a", 0, 0, 0], ["La", "2d", "1/3", "2/3", 0.3479], ["Te", "1b", 0, 0, 0.5], ["Te", "2d", "1/3", "2/3", 0.8153]], "relaxed_in": "r²SCAN+rVV10", "starting_structure": "a calculated one from the Open Quantum Materials Database"}, "values": {"sites": {"Ba": {"Vzz_1e21_V_per_m2": -2.32, "asymmetry": 0.0, "isotope": "137Ba", "quadrupole_coupling_size_MHz": 13.2, "highest_NQR_line_MHz": 6.62}, "La": {"Vzz_1e21_V_per_m2": 0.38, "asymmetry": 0.0, "Vzz_axis": "along c", "isotope": "139La", "quadrupole_coupling_size_MHz": 1.9, "highest_NQR_line_MHz": 0.407}, "Te1": {"Vzz_1e21_V_per_m2": -0.7, "asymmetry": 0.0}, "Te2": {"Vzz_1e21_V_per_m2": 0.07, "asymmetry": 0.0}}}, "ground_state": {"method": "r²SCAN+rVV10", "program": "dft", "energy_above_hull_meV_per_atom": 15, "magnetic_order": "none"}, "notes_on_the_results": {"notes": ["At Ba, Te1 and Te2, a coarser mesh of k-points may change the gradient by up to a quarter, or by 0.04 × 10²¹ V/m² where it is small."]}, "run_times": {"this_property": ["r²SCAN+rVV10 single point with electric field gradients, 2 runs (6 atoms): 11 s (1,125 k-points) and 18 s (1,944 k-points) on 16 vCPUs (AMD EPYC)."]}}